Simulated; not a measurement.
{"formula": "RbAg2SbSe4", "space_group": "I-42m", "property": "relaxed structure and formation energy", "method": {"name": "r²SCAN+rVV10", "program": "dft"}, "notes": ["A learned potential took the relaxation's first steps, and DFT finished it. No distortion of lower symmetry was looked for, except any that an order of spins or orbitals brings, so the crystal may be unstable against one.", "The values with spin–orbit coupling rest on a further run, with no atom moved. All the others leave it out.", "The hull is built from a list of measured and predicted phases of these elements, in the same method. Most of those were relaxed by a learned potential and then loosely by DFT, which in a few left the potential's cell as it was.", "In our tests the cohesive energies of 22 transition metals missed by 0.4 eV per atom on average, and a compound carries its elements' errors in proportion.", "The formation energy is relative to bcc Rb, fcc Ag, rhombohedral Sb and trigonal Se.", "Our list of phases has no other structure of this formula, so none was compared.", "r²SCAN+rVV10 puts Cu's and Ag's filled d levels too high, so such a compound's gap is typically 0.6 to 1.1 eV too narrow, and can close."], "caution": "Some of these results are doubtful; see the notes after them.", "values": {"formation_energy_eV_per_atom": -0.431, "energy_above_hull_meV_per_atom": 34, "cohesive_energy_eV_per_atom": 3.03, "band_gap_eV": 0.16, "gap_is_direct": false, "least_direct_gap_eV": 0.74, "density_g_per_cm3": 5.36, "volume_Å3_per_atom": 28.64, "magnetic_order": "none", "formation_energy_with_spin_orbit_eV_per_atom": -0.428, "band_gap_with_spin_orbit_eV": 0.16, "least_direct_gap_with_spin_orbit_eV": 0.75, "dimensions_of_bonding": 3, "is_polar": false, "nearest_neighbours_Å": {"Sb–Se": 2.5, "Ag–Se": 2.71, "Rb–Se": 3.37}, "neighbours": {"Rb": "8 Se (4 at 3.37 and 4 at 3.62 Å) [RbSe₈ triangular dodecahedron]", "Ag": "4 Se at 2.71 Å [AgSe₄, with angles of 95 and 147°]", "Sb": "4 Se at 2.50 Å [SbSe₄ tetrahedron]", "Se": "1 Sb at 2.50 Å, 2 Ag at 2.71 Å and 2 Rb at 3.37 and 3.62 Å"}, "lowest_mixture_of_other_formulas": [{"formula": "RbSb2Se4", "space_group": "P-1", "share_of_atoms": 0.438, "formation_energy_eV_per_atom": -0.59, "structure_is_from": "the Materials Project"}, {"formula": "RbAg3Se2", "space_group": "C2/m", "share_of_atoms": 0.375, "formation_energy_eV_per_atom": -0.509, "structure_is_from": "the Materials Project"}, {"formula": "AgSe2", "space_group": "Pa-3", "share_of_atoms": 0.188, "formation_energy_eV_per_atom": -0.088, "structure_is_by_analogy": true}], "energy_above_that_mixture_meV_per_atom": 34}, "structure": {"cell": {"a": 7.202, "c": 8.834}, "sites": [["Rb", "2a", 0, 0, 0], ["Ag", "4d", 0, 0.5, 0.25], ["Sb", "2b", 0, 0, 0.5], ["Se", "8i", 0.2007, 0.2007, 0.3378]], "relaxed_in": "r²SCAN+rVV10", "before_relaxation": {"source": "a calculated one from the Alexandria database", "space_group": "I-42m", "cell": {"a": 7.205, "c": 9.531}, "sites": [["Rb", "2a", 0, 0, 0], ["Ag", "4d", 0, 0.5, 0.25], ["Sb", "2b", 0, 0, 0.5], ["Se", "8i", 0.2003, 0.2003, 0.3416]]}}, "notes_on_the_results": {"notes": ["With a gap as narrow as this crystal's, r²SCAN+rVV10 can put the wrong valley lowest, as it does in Ge.", "Through its 4 Se, Ag shares corners with 4 Ag (Ag–Se–Ag 140°) and 4 Sb. Through its 4 Se, Sb shares corners with 8 Ag. That count leaves out Rb.", "No moments survive from a start with parallel spins.", "The band gap is indirect, from the zone-boundary point k = (0, 0, 1) to Γ. The least direct gap lies at the zone-boundary point k = (0, 0, 1). Here k is in the reciprocal axes of the conventional cell."], "on_the_method": {"known_error": "On compounds with a large volume per atom in our tests, it missed measured formation enthalpies by 0.06 eV per atom and volumes by 1.7% on average. Its competing phases and elements may have used any of our builds. Put on one zero, their energies agreed within 0.13 meV per atom in nine of ten, but about one magnetic run in fifty ended in another state."}}, "run_times": {"relaxation_and_ground_state": ["The learned potential PET-MAD, first guess at the structure, which DFT may not use (8 atoms): 9 s on 4 vCPUs (Intel Xeon).", "r²SCAN+rVV10 single point, 6 runs (8 atoms): from 7 s (75 k-points, light settings) to 20 s (75 k-points, spin-polarised) on 4 vCPUs (Intel Xeon), summing to 91 s.", "r²SCAN+rVV10 relaxation (8 atoms, 72 k-points, 6 steps): 24 s on 4 vCPUs (Intel Xeon).", "r²SCAN+rVV10 single point with band energies, 2 runs (8 atoms, 5×5×5 k-mesh): 20 s (bands at 6 k-points) and 32 s (bands at 59 k-points) on 4 vCPUs (Intel Xeon).", "r²SCAN+rVV10+SOC single point with band energies (8 atoms, 75 k-points, bands at 8 k-points): 18 s on 16 vCPUs (Intel Xeon).", "Together these used 17 vCPU-minutes."]}}